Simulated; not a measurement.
{"formula": "Y4Sc2Zn3C3", "space_group": "C2/c", "property": "relaxed structure and formation energy", "method": {"name": "r²SCAN", "program": "dft", "known_error": "On alloys and other crystals with few anions or none in our tests, it missed measured formation enthalpies by 0.05 eV per atom and volumes by 1.5% on average. Its competing phases and elements may have used any of our builds. Put on one zero, their energies agreed within 0.13 meV per atom in nine of ten, but about one magnetic run in fifty ended in another state."}, "notes": ["A learned potential took the relaxation's first steps, and DFT finished it. No distortion of lower symmetry was looked for, except any that an order of spins or orbitals brings, so the crystal may be unstable against one.", "The hull is built from a list of measured and predicted phases of these elements, in the same method. Most of those were relaxed by a learned potential and then loosely by DFT, which in a few left the potential's cell as it was.", "In our tests the cohesive energies of 22 transition metals missed by 0.4 eV per atom on average, and a compound carries its elements' errors in proportion.", "The states at the Fermi level are averaged over about 0.1 eV.", "A label such as Y1 counts that element's sites, in the structure's order.", "Our list of phases has no other structure of this formula, so none was compared."], "structure": {"cell": {"a": 10.582, "b": 6.11, "c": 14.763, "beta": 103.71}, "sites": [["Y", "8f", 0.1164, 0.0797, 0.1003], ["Y", "8f", 0.2154, 0.085, 0.3998], ["Sc", "8f", 0.062, 0.4136, 0.9281], ["Zn", "4e", 0, 0.3428, 0.25], ["Zn", "8f", 0.1206, 0.2947, 0.7501], ["C", "4c", 0.25, 0.25, 0], ["C", "8f", 0.0813, 0.2556, 0.4996]], "relaxed_in": "r²SCAN", "before_relaxation": {"source": "a calculated one from the Open Quantum Materials Database", "space_group": "C2/c", "cell": {"a": 10.582, "b": 6.107, "c": 14.896, "beta": 103.68}, "sites": [["Y", "8f", 0.1161, 0.08, 0.0988], ["Y", "8f", 0.2159, 0.0844, 0.4012], ["Sc", "8f", 0.0613, 0.4143, 0.9273], ["Zn", "4e", 0, 0.3335, 0.25], ["Zn", "8f", 0.1242, 0.2933, 0.7499], ["C", "4c", 0.25, 0.25, 0], ["C", "8f", 0.0812, 0.256, 0.4998]]}}, "values": {"formation_energy_eV_per_atom": -0.403, "energy_above_hull_meV_per_atom": 97, "cohesive_energy_eV_per_atom": 4.72, "band_gap_eV": 0.0, "states_at_fermi_level_per_eV_per_atom": 0.62, "unenhanced_sommerfeld_coefficient_mJ_per_K2_per_mol_of_atoms": 1.46, "density_g_per_cm3": 4.85, "volume_Å3_per_atom": 19.32, "magnetic_order": "none", "dimensions_of_bonding": 3, "is_polar": false, "nearest_neighbours_Å": {"Sc–C": 2.25, "Y–C": 2.5, "Zn–Zn": 2.55}, "neighbours": {"Y1 and Y2": "3 C at 2.50 to 2.51 Å, 3 Zn at 3.18 to 3.21 Å, 4 Sc at 3.20 to 3.60 Å and 5 Y at 3.51 to 3.56 Å", "Sc": "3 C (1 at 2.25 and 2 at 2.27 Å), 3 Zn (1 at 2.93 and 2 at 2.96 Å), 1 Sc at 2.94 Å and 8 Y at 3.20 to 3.60 Å", "Zn1 and Zn2": "2 Zn at 2.55 to 2.56 Å (60° apart), 2 Sc at 2.93 to 2.96 Å and 4 Y at 3.18 to 3.21 Å", "C1": "2 Sc at 2.25 Å (180° apart) and 4 Y at 2.50 Å [CSc₂Y₄ octahedron, angles 84 to 96°]", "C2": "2 Sc at 2.27 Å (81° apart) and 4 Y (3 at 2.50 and 1 at 2.51 Å) [CSc₂Y₄ octahedron, angles 81 to 98°]"}, "lowest_mixture_of_other_formulas": [{"formula": "YZn2", "space_group": "Imma", "share_of_atoms": 0.375, "formation_energy_eV_per_atom": -0.453, "structure_is_by_analogy": true}, {"formula": "Sc4C3", "space_group": "I-43d", "share_of_atoms": 0.292, "formation_energy_eV_per_atom": -0.641, "structure_is_from": "the Materials Project"}, {"formula": "Y2C", "space_group": "R-3m", "share_of_atoms": 0.275, "formation_energy_eV_per_atom": -0.418, "structure_is_from": "the Materials Project"}, {"formula": "Y3C4", "space_group": "P4/mnc", "share_of_atoms": 0.058, "formation_energy_eV_per_atom": -0.475, "structure_is_from": "the Materials Project"}], "energy_above_that_mixture_meV_per_atom": 97}, "notes_on_the_results": {"notes": ["Through its 3 C, each Y shares edges with 2 Y and 1 Sc, and corners with 5 Y (Y–C–Y 89 to 180°) and 4 Sc. Through its 3 C, Sc shares edges with 2 Y and 1 Sc, and corners with 8 Y and 1 Sc (Sc–C–Sc 180°). That count leaves out Zn.", "The formation energy is relative to hcp Y (ferromagnetic in r²SCAN, unlike the real metal; the moments lower that metal by about 40 meV per Y atom), hcp Sc (ferromagnetic in r²SCAN, unlike the real metal; the moments lower that metal by about 40 meV per Sc atom), hcp Zn and graphite.", "No lower state came from starting with parallel spins."]}, "run_times": {"relaxation_and_ground_state": ["The learned potential PET-MAD, first guess at the structure, which DFT may not use (24 atoms): 18 s on 4 vCPUs (AMD EPYC).", "r²SCAN single point, 5 runs (24 atoms): from 9 s (72 k-points, light settings) to 45 s (192 k-points) on 16 vCPUs, summing to 2.3 min.", "r²SCAN relaxation (24 atoms, 100 k-points, 6 steps): 48 s on 16 vCPUs (Intel Xeon).", "r²SCAN single point with band energies (24 atoms, 96 k-points, bands at 164 k-points): 24 s on 16 vCPUs (AMD EPYC).", "Together these used 57 vCPU-minutes."]}}